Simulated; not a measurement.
{"formula": "TiVAl2", "space_group": "P4/mmm", "property": "electric field gradients and quadrupole couplings", "method": {"name": "r²SCAN", "program": "dft", "known_error": "In our tests on 74 crystals, none a known magnet or with a U, 83 quadrupole couplings lay typically 10% from the measured ones, but small ones can be far off, and in four salts with nearly degenerate d orbitals Fe's Mössbauer splittings were mostly 1.6 to 3 times too large."}, "notes": ["The gradients are for atoms at rest. Vzz is the tensor's principal value of largest size. A coupling is the size of eQVzz/h, for the isotope's tabulated quadrupole moment Q (Stone, IAEA, INDC(NDS)-0833, 2021).", "The gradients are those of the magnetic state, whose order, uneven filling of the orbitals or slight distortion can give a site a gradient or an asymmetry that the structure's symmetry forbids. Where it makes a site's atoms differ, the largest is given. An NQR line leaves out the hyperfine field of that order, which would split it.", "The remaining notes are on the crystal's structure and ground state.", "r²SCAN can give a metal moments that are too large, or that the real one lacks, and can choose the wrong order."], "caution": "Some of these results are doubtful; see the notes after them.", "values": {"sites": {"Ti": {"Vzz_1e21_V_per_m2": 3.01, "asymmetry": 0.0, "isotope": "49Ti", "quadrupole_coupling_size_MHz": 18.0, "highest_NQR_line_MHz": 3.85}, "V": {"Vzz_1e21_V_per_m2": 1.91, "asymmetry": 0.0, "isotope": "51V", "quadrupole_coupling_size_MHz": 2.4, "highest_NQR_line_MHz": 0.515}, "Al": {"Vzz_1e21_V_per_m2": -2.12, "asymmetry": 0.27, "Vzz_axis": "along c", "isotope": "27Al", "quadrupole_coupling_size_MHz": 7.5, "highest_NQR_line_MHz": 2.22}}}, "structure": {"cell": {"a": 3.928, "c": 3.984}, "sites": [["Ti", "1a", 0, 0, 0], ["V", "1c", 0.5, 0.5, 0], ["Al", "2e", 0, 0.5, 0.5]], "relaxed_in": "r²SCAN", "starting_structure": "a calculated one from the Alexandria database"}, "ground_state": {"method": "r²SCAN", "program": "dft", "energy_above_hull_meV_per_atom": 17, "magnetic_order": "antiferromagnetic"}, "notes_on_the_results": {"notes": ["By Löwdin's projections, Al's p orbital along the axis of Vzz holds 0.98 electrons, and the two across it 0.77 each on average. These counts move charge from anions to cations, so they compare only between sites with like neighbours, and to about 0.03 electron. In our tests such counts followed large changes of a gradient, but not always those of about 10%.", "At Ti and V, a coarser mesh of k-points may change the gradient by up to a quarter, or by 0.04 × 10²¹ V/m² where it is small."]}, "run_times": {"this_property": ["r²SCAN single point with electric field gradients, 2 runs (8 atoms, spin-polarised): 10 s (1,536 k-points) and 36 s (3,150 k-points) on 16 vCPUs.", "r²SCAN single point (8 atoms, 810 k-points, spin-polarised): 44 s on 4 vCPUs (Intel Xeon).", "Together these used 15 vCPU-minutes."]}}